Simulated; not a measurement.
{"step": "Ti(N(CH3)2)4* → Ti(CH3NCH2)(N(CH3)2)3* + H*", "face": "Ti₅Si₃(0001)", "about": "Part of a network of reactions for the thermal atomic layer deposition of Ti5Si3 on itself. The slab was cut from the crystal at rev-vdW-DF2's lattice (a = 7.444, c = 5.105 Å), and is 7.7 Å thick, with its lowest 53% of atoms held and Si and Ti outermost. In rev-vdW-DF2 it had the lowest surface energy of 13 endings of 3 low-index faces that aren't polar, each in its smallest cell, at chemical potentials midway between those of the film's equilibria with its two neighbouring solids. It's a magnet in rev-vdW-DF2, with up to 0.3 μB on an atom, and the learned potentials that proposed its structures take no spin. In rev-vdW-DF2's tests of this slab with Cl, CO and an adatom, a finer k-mesh than the energies' moved an energy of adsorption by up to 0.005 eV (0.2%), and more held layers by 0.08 eV (3.8%), where the percentages are of those energies' mean size. The moments lie in the slab's held underside, and the calculated crystal has none. They vary by a few μB a cell with the method and the k-mesh, at little cost in energy. r²SCAN+rVV10 would make the clean slab a stronger magnet, and 10 meV an atom lower than without spin, but that state isn't used.", "method": "Plane-wave PAW DFT in our DFT code. rev-vdW-DF2 made the structures and vibrations, from starts that learned potentials proposed, and r²SCAN+rVV10, optB88-vdW and RPBE are single points on those structures. optB88-vdW is close kin to rev-vdW-DF2, so their agreement shows little, and RPBE has no dispersion, so it binds large fragments too weakly. A star marks what is adsorbed. Each fragment is alone in its cell on a clean face, where a film that grows is crowded and rough. Energies are electronic, with no zero-point energy unless they say so. The slab is Ti54Si36, with its lowest 48 atoms held, in a cell of 1.44 nm² by 27.5 Å, with a dipole correction. Its k-mesh is 2×2 shifted for structures and 2×2 shifted for energies, which are extrapolated from a Gaussian smearing of 0.2 eV. Each energy had a search for lower electronic states. rev-vdW-DF2's also tested for a magnet, and the other methods have spin only where it found one. Wavenumbers are with the slab held still, so by the reduced mass the stretch of a bond to one of its atoms is too low, by up to about half where that atom is much the lighter. Reactants and products are each at their lowest found, and apart, from runs that aren't among those timed here. For a metal complex that any cycle doses, a whole silane, H2, O2, O3 and N2O, that is only among the forms in which it lands from the gas. Free molecules and solids were relaxed in rev-vdW-DF2 too, in cells and meshes of their own, and each method has one cutoff for them and the slab. Atoms count as bonded within 1.22 times the sum of their covalent radii plus 0.1 Å, and hollows of different stacking aren't told apart.", "search": "The learned potential PET-MAD began 18 scans and 40 guesses with the bonds half made, and refined the lowest, which it also tried at 24 other places. Another learned potential climbed from 32 copies of the lowest tops. DFT tried 2 of the lowest paths, and a lower one may exist. Moves between sites and conformers are taken to be faster than the step. One calculator jumped between all these structures, which is the likely cause of any warning on its trajectory's energy.", "known_errors": ["Against 15 barriers of small molecules on Ru, Rh, Ir and NiAl, derived from measurements (three are those of functionals that match molecular beams, one of them RPBE), the mean absolute error was 0.41 eV (46% of the mean size) in rev-vdW-DF2, 0.50 (55%) in r²SCAN+rVV10, 0.35 (39%) in optB88-vdW and 0.16 (18%) in RPBE. On average rev-vdW-DF2 put the 7 from the gas 0.56 eV (77%) too low, the 5 splittings on the surface 0.29 eV (31%) too low and the 3 recombinations 0.28 eV (22%) too high. In rev-vdW-DF2, 29 differences between them of over 0.2 eV (0.87 on average) were 58% off, and 86% had the right sign. So rev-vdW-DF2 missed our pass mark (0.2 eV and 25%, with differences under 50% off and 85% right in sign). RPBE met it. Trends between faces are barely tested. No measured case had a halogen, a precursor or a large ligand, or was on Mo or a silicide.", "In all 26 whole reactions that were checked against tabulated enthalpies (of metal halides, carbonyls and RuO₄), all four methods put the way from the gaseous precursor to the film too far uphill, by a mean 1.6 to 1.9 eV a molecule (47% to 57% of the mean size). Their spread doesn't show this error, and how it's shared among the steps is unknown.", "A random 162 steps were searched again on PET-MAD alone, about three times as hard and from another seed. In rev-vdW-DF2 its top was over 0.1 eV lower (about 14% of a typical barrier) in 24, and that much higher in 11. Only 10 of the lower ones were converged saddles that lead to the products, and those were at most 0.5 eV lower.", "As a test of the program alone, VASP made r²SCAN+rVV10 single points on the same structures for 1099 steps of smaller fragments without spin. Its barriers differed from our DFT code's by a mean 0.004 eV (0.6% of their mean size), and by at most 0.03."], "outcome": "The top is a saddle that was converged on DFT's forces, with a negative curvature along its mode. DFT relaxations from its two sides gave the structures before and after it. Those could stop at 0.05 eV/Å, so either may be a shelf and no true minimum.", "top_above_the_reactants_eV": {"rev-vdW-DF2": 0.59, "r²SCAN+rVV10": 0.72, "optB88-vdW": 0.73, "RPBE": 0.99, "range": "0.40 eV, 53% of their mean size (0.14 eV without RPBE)"}, "top_above_the_free_molecule_eV": {"rev-vdW-DF2": -2.69, "r²SCAN+rVV10": -2.87, "optB88-vdW": -2.65, "RPBE": 0.47, "range": "3.34 eV, 154% of their mean size (0.22 eV without RPBE)", "signs": "differ, but only by RPBE's"}, "reaction_energy_eV": {"rev-vdW-DF2": -1.1, "r²SCAN+rVV10": -1.13, "optB88-vdW": -1.01, "RPBE": -0.88, "range": "0.25 eV, 24% of their mean size (0.12 eV without RPBE)", "signs": "agree"}, "rates": {"about": "By transition-state theory, at kT/h over the highest in free energy of the top and the two sides, with no tunnelling, diffusion or count of equivalent paths. Where two fragments meet, a constant is per site, and is to be multiplied by both coverages. The adsorbate's atoms vibrate harmonically on a rigid slab, with imaginary modes and those under 50 cm⁻¹ raised to that, which understates the entropy of what is loosely bound.", "°C": [200, 300, 400], "forward": {"rev-vdW-DF2_zero_point_change_to_the_top_eV": -0.2, "rev-vdW-DF2_prefactor_over_the_top_at_300_°C_per_s": "8.7e+11", "log10_rate_constant_per_s": {"rev-vdW-DF2": [7.8, 8.5, 9.0], "r²SCAN+rVV10": [6.4, 7.3, 8.0], "optB88-vdW": [6.3, 7.3, 8.0], "RPBE": [3.5, 5.0, 6.1], "range": [4.3, 3.5, 2.9], "range_without_RPBE": [1.5, 1.2, 1.0]}}, "backward": {"rev-vdW-DF2_zero_point_change_to_the_top_eV": -0.01, "rev-vdW-DF2_prefactor_over_the_top_at_300_°C_per_s": "5.3e+12", "log10_rate_constant_per_s": {"rev-vdW-DF2": [-5.3, -2.1, 0.2], "r²SCAN+rVV10": [-6.9, -3.4, -1.0], "optB88-vdW": [-5.7, -2.5, -0.2], "RPBE": [-7.2, -3.6, -1.2], "range": [1.9, 1.5, 1.4], "range_without_RPBE": [1.6, 1.3, 1.2]}}, "from_the_gas": {"about": "Of an ideal gas that is trapped at every collision, and then either leaves or takes this step, on 15 sites a nm².", "collisions_per_site_and_s_at_10_Pa": [5400.0, 4900.0, 4500.0], "log10_chance_per_collision": {"rev-vdW-DF2": [0.0, 0.0, 0.0], "r²SCAN+rVV10": [0.0, 0.0, 0.0], "optB88-vdW": [0.0, 0.0, 0.0], "RPBE": [-15.3, -14.5, -13.9], "range": [15.3, 14.5, 13.9], "range_without_RPBE": [0.0, 0.0, 0.0]}}}, "in_rev-vdW-DF2": {"apart": {"Ti(N(CH3)2)4*": "Ti to 3 Ti; N to 1 Ti (×3)", "Ti(CH3NCH2)(N(CH3)2)3*": "Ti to 1 Si and 1 Ti; C to 3 Ti; H to 1 Ti; N to 1 Ti (×2)", "H*": "H to 3 Ti"}, "along_the_path": {"before": {"eV_against_the_top_on_the_structures_mesh": -0.05, "parting_C11–H12_Å": 1.21, "bonded": "Ti to 3 Si and 4 Ti; N to 1 Ti (×3); C to 1 Ti (×2); H to 1 Ti (×2)"}, "top": {"eV_against_the_top_on_the_structures_mesh": 0.0, "parting_C11–H12_Å": 1.44, "bonded": "Ti to 3 Si and 4 Ti; N to 1 Ti (×3); C to 1 Ti (×2); H to 1 Ti; H to 2 Ti"}, "after": {"eV_against_the_top_on_the_structures_mesh": -0.55, "parting_C11–H12_Å": 2.39, "bonded": "Ti to 2 Si and 3 Ti; N to 1 Ti (×3); C to 1 Ti (×2); H to 1 Ti; H to 3 Ti"}}, "at_the_top": {"bonds_to_the_slab_Å": {"Ti1–Si(s)": [3.06, 3.11, 3.15], "Ti1–Ti(s)": [3.16, 3.33, 3.33, 3.37], "N6–Ti(s)": [2.11], "C7–Ti(s)": [2.48], "H8–Ti(s)": [2.03], "C11–Ti(s)": [2.39], "H12–Ti(s)": [1.93, 2.13], "N15–Ti(s)": [2.12], "N33–Ti(s)": [2.15]}, "own_bonds_Å": {"Ti1–N6": 2.23, "C2–N6": 1.48, "N6–C7": 1.45, "C7–H8": 1.18, "Ti1–N15": 2.25, "C11–N15": 1.41, "N15–C16": 1.48, "Ti1–N24": 2.0, "C20–N24": 1.45, "N24–C25": 1.46, "Ti1–N33": 2.22, "C29–N33": 1.49, "N33–C34": 1.48}, "bader_charge_e": -0.78, "bader_charges_e": {"Ti1": 1.77, "C2": 0.29, "N6": -1.14, "C7": 0.27, "C11": 0.26, "N15": -1.15, "C16": 0.3, "C20": 0.35, "N24": -1.05, "C25": 0.33, "C29": 0.28, "N33": -1.15, "C34": 0.28}, "work_function_eV": {"clean": 4.54, "with_it": 3.38}, "d_band_centre_of_the_bonded_atoms_when_clean_eV": 1.0, "moment_of_the_cell_μB": {"clean": 1.9, "with_it": 2.32}, "largest_move_of_a_slab_atom_Å": 0.31, "wavenumbers_cm-1": "762i 66 78 84 98 104 118 125 152 158 171 175 181 187 196 203 220 232 242 248 263 270 273 285 294 296 320 344 352 359 398 403 426 443 461 485 520 524 540 674 849 873 890 927 991 1011 1013 1026 1049 1054 1056 1067 1073 1088 1098 1104 1107 1111 1113 1119 1146 1162 1177 1207 1213 1298 1344 1366 1378 1383 1389 1392 1404 1407 1410 1415 1416 1418 1421 1425 1430 1431 1440 1445 1456 1460 1464 1496 2046 2839 2850 2861 2874 2877 2905 2916 2916 2921 2931 2941 2959 2978 2983 2996 3003 3003 3009 3015 3029 3064 3118", "structure_Å": "Ti1 0.00 0.00 1.93; C2 1.95 2.38 2.78; H3 1.41 3.11 2.16; H4 2.98 2.75 2.89; H5 1.47 2.33 3.77; N6 1.96 1.05 2.10; C7 3.15 0.29 2.40; H8 3.84 0.14 1.45; H9 3.83 0.81 3.09; H10 2.97 -0.74 2.75; C11 -1.61 -2.88 2.11; H12 -1.99 -3.55 0.90; H13 -2.50 -2.27 2.31; H14 -1.61 -3.80 2.72; N15 -0.37 -2.21 2.05; C16 0.69 -2.93 2.80; H17 1.68 -2.59 2.45; H18 0.63 -4.01 2.61; H19 0.60 -2.74 3.88; C20 1.20 0.08 4.89; H21 2.09 0.53 4.47; H22 0.83 0.74 5.70; H23 1.51 -0.87 5.39; N24 0.16 -0.19 3.91; C25 -0.93 -0.83 4.64; H26 -1.36 -0.13 5.38; H27 -0.57 -1.70 5.22; H28 -1.73 -1.17 3.99; C29 -2.99 0.70 2.75; H30 -3.25 -0.25 2.27; H31 -3.86 1.37 2.60; H32 -2.87 0.56 3.84; N33 -1.78 1.31 2.15; C34 -1.48 2.49 2.99; H35 -2.36 3.16 3.03; H36 -1.22 2.19 4.02; H37 -0.65 3.07 2.57; Ti(s) 0.04 0.08 -1.23; Ti(s) -2.10 1.84 0.10; Ti(s) 2.59 0.99 0.09; Ti(s) -0.52 -2.70 -0.01; Si(s) -2.12 -0.73 -0.23; Si(s) 0.34 2.36 -0.14; Si(s) 1.78 -1.40 -0.12; Ti(s) -3.62 -2.79 -0.23"}}, "doubts": ["Some of these results are doubtful; see the notes after them."], "notes_on_the_results": {"doubts": ["Ti(N(CH3)2)4* has no spin in r²SCAN+rVV10, which would make the slab a stronger magnet. Its energy includes rev-vdW-DF2's change with spin less the clean slab's, of 0.00 eV.", "Ti(CH3NCH2)(N(CH3)2)3* has no spin in r²SCAN+rVV10, which would make the slab a stronger magnet. Its energy includes rev-vdW-DF2's change with spin less the clean slab's, of -0.02 eV.", "Ti(CH3NCH2)(N(CH3)2)3* had the program's warning on its electronic state: unconfirmed state.", "H* has no spin in r²SCAN+rVV10, which would make the slab a stronger magnet. Its energy includes rev-vdW-DF2's change with spin less the clean slab's, of -0.03 eV.", "H* had the program's warning on its electronic state: changed order, unconfirmed state.", "The top has no spin in r²SCAN+rVV10, which would make the slab a stronger magnet. Its energy includes rev-vdW-DF2's change with spin less the clean slab's, of -0.02 eV.", "The top had the program's warning on its electronic state: unconfirmed state."]}, "run_times": ["a search for a fragment's poses with the learned potential PET-MAD (127 atoms): 2,457 s on 16 vCPUs (AMD EPYC).", "a search for a step's saddles with the learned potential PET-MAD (127 atoms): 1,331 s on 16 vCPUs (AMD EPYC).", "rev-vdW-DF2 search for a saddle and its ends in our DFT code, with the learned potential PET-MAD choosing the steps (127 atoms): 3,918 s on 16 vCPUs (Intel Xeon).", "rev-vdW-DF2 relaxation of a slab in our DFT code (90 atoms): 550 s on 16 vCPUs (Intel Xeon).", "rev-vdW-DF2 single point on a slab in our DFT code, with a search for lower electronic states, 5 runs (90 to 127 atoms): 37 to 2,031 s each on 16 vCPUs (AMD EPYC, Intel Xeon).", "r²SCAN+rVV10 single point on a slab in our DFT code, with a search for lower electronic states, 2 runs (90 to 127 atoms): 142 to 618 s each on 16 vCPUs (AMD EPYC, Intel Xeon).", "optB88-vdW single point on a slab in our DFT code, with a search for lower electronic states, 2 runs (90 to 127 atoms): 834 to 1,657 s each on 16 vCPUs (AMD EPYC).", "RPBE single point on a slab in our DFT code, with a search for lower electronic states, 2 runs (90 to 127 atoms): 937 to 4,251 s each on 16 vCPUs (AMD EPYC, Intel Xeon).", "searches for saddles and their ends with a learned potential, and not DFT (127 atoms): 32 s on one shared H100.", "rev-vdW-DF2 force constants of an adsorbate by finite differences in our DFT code, 7 runs (127 atoms): 1,145 to 2,985 s each on 16 vCPUs (AMD EPYC, Intel Xeon)."]}